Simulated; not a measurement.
{"formula": "Cu3NiF6", "space_group": "P-1", "property": "lattice thermal conductivity", "of": {"temperature_K": 300}, "method": {"name": "the phonons' Boltzmann equation by relaxation times, with three-phonon and isotope scattering but none by electrons or spins, and wave-like tunnelling between branches, on forces from r²SCAN+U", "program": "The DFT code and phono3py 4.13, with our own scripts for the force constants", "known_error": "In our tests near 300 K, some in PBEsol, crystals that were too anharmonic for this method or had imaginary modes came out at 0.3 to 4 times the measured value."}, "notes": ["The crystal is taken as perfectly ordered, and any mixing of its elements on one kind of site, as in a solid solution, would usually lower the conductivity, and greatly if their masses differ widely.", "An element's sites are numbered in the order in which the structure lists them.", "The supercells' electrons are smeared by 0.2 eV, which weakens any anomaly that comes from the Fermi surface.", "Wavevectors q are in the reciprocal axes of the conventional cell.", "The remaining notes are on the crystal's structure and ground state.", "r²SCAN+U can choose the wrong magnetic order, or give one to a crystal that really has none."], "caution": "Some of these results are doubtful; see the notes after them.", "structure": {"cell": {"a": 4.465, "b": 5.649, "c": 5.936, "alpha": 112.75, "beta": 99.4, "gamma": 89.95}, "sites": [["Cu", "1a", 0, 0, 0], ["Cu", "1c", 0, 0.5, 0], ["Cu", "1f", 0.5, 0, 0.5], ["Ni", "1g", 0, 0.5, 0.5], ["F", "2i", 0.2054, 0.1709, 0.3268], ["F", "2i", 0.2272, 0.6964, 0.3529], ["F", "2i", 0.2681, 0.6018, 0.828]], "relaxed_in": "r²SCAN+U (U = 2.4 eV on Ni)", "starting_structure": "a calculated one from the Alexandria database"}, "values": {"conductivity_W_per_m_K": null}, "ground_state": {"method": "r²SCAN+U", "program": "dft", "energy_above_hull_meV_per_atom": 183, "magnetic_order": "antiferromagnetic", "kind_of_order_is_decided_in_this_method": false}, "notes_on_the_results": {"notes": ["The conductivity isn't settled, since the fitted force constants give imaginary phonons, among them one of 9i cm⁻¹ at q = (0, 0, 1/2) (in the Brillouin zone of P-1), with 67% of its kinetic energy on Cu (60% on Cu1) and 33% on F (16% on F1 and 14% on F2), which may be the fit's error or a real instability.", "With the imaginary modes simply left out, phono3py gives 1.4 W/(m K) at 300 K, as a mean over directions, with principal values from 0.90 to 1.9. That is by relaxation times and tunnelling, and without four-phonon scattering. It may be far off, and counts as no value. In our test in DFT, five real crystals with modes of up to 110i cm⁻¹ came out at 0.3 to 1.9 times their measured conductivities.", "The forces are those of the antiferromagnetic state that was calculated, at 0 K. Heat that the spins carry is left out, and so is their scattering of phonons. That scattering would lower the lattice's part, above all where the spins are disordered. In r²SCAN+U the crystal has no gap, or one of under 0.1 eV. Heat that electrons carry, which is most of a good metal's, is left out, and so is their scattering of phonons. In our test, InAs, InSb and black phosphorus, whose calculated gaps are under 0.1 eV, came within 13% of their measured conductivities. Cu, TiC and θ-TaN came within 15% of the lattice's part in published calculations that have that scattering, but W was 4 times as high. Al was about 2 to 3.5 times as high as published even without it. TiN, HfN, TaC and NbC, which were checked for their high values, were 4 to 9 times as high as published lattice parts.", "In its harmonic spectrum, by frozen waves, a mode at Γ or on the zone's boundary is too soft, beside the calculation's noise, to be sure of its frequency or that it's real.", "The remaining notes are on the crystal's structure and ground state.", "The magnetic order is undecided, since the lowest states are too close to rank with confidence.", "The crystal comes out as a metal with its U, which suits insulators: a U favours moments, and an order of charges or orbitals that would open a gap can be missed."]}, "run_times": {"this_property": ["Drawing of randomly displaced supercells: 2 s on 4 vCPUs (AMD EPYC).", "r²SCAN+U single point, 74 runs (spin-polarised): from 82 s (60 atoms, 24 k-points) to 12 min (100 atoms, 30 k-points) on 16 vCPUs, summing to 4.7 h.", "phono3py, harmonic phonons, after a fit of force constants to given forces (10 atoms, 891 q-points): 2.6 min on 16 vCPUs (AMD EPYC).", "phono3py, phonon Boltzmann transport by relaxation times with three-phonon scattering, after a fit of force constants to given forces (10 atoms, 891 q-points): 7.5 min on 16 vCPUs (AMD EPYC).", "Together these used 78 vCPU-hours."]}}